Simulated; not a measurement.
{"material": "amorphous Mo₅₉Ta₂₉Ni₁₂", "nominal_atomic_percent": {"Mo": 59.0, "Ni": 12.0, "Ta": 29.0}, "how_its_cells_were_made": "The learned potential PET-MAD-S 1.6 cooled 6 melts of about 100 atoms (starting temperature 2200 to 2600 K) at 18 to 21 K/ps, with its pressure corrected to DFT's, to 45% of their starting temperature, and then to 300 K in a few ps. VASP, in r²SCAN at one k-point, without spin, then relaxed each glass's atoms and volume at 0 K. So fast a quench leaves more disorder than a real glass has, and the composition may really crystallise or unmix.", "cells": 6, "density": {"method": "The volume that VASP's r²SCAN gave after the learned potential's quench.", "known_error": "Against 31 measured amorphous metals it was 3% high on average, and its root-mean-square error in a change was 9%.", "g_per_cm3": 12.0}, "resistivity": {"method": "Calculated by the Kubo–Greenwood formula, in r²SCAN without spin, by our plane-wave PAW DFT code, at 500 eV on a shifted 3×3×3 mesh. The formula's delta function is broadened to a half-width of 0.1 eV at 1/e of its height. The cells' conductivities are averaged over the axes and then over the cells. The structure is VASP's relaxed one, with no thermal motion, so the temperature enters only by the Fermi function. Spin–orbit coupling, localisation beyond the cell, and a real sample's impurities, voids and surfaces are left out.", "known_error": "It narrowly missed our bar on 93 measured amorphous metals with under 40% of Mn, Fe and Co. It was about 10% low on average, and the root-mean-square error of the logarithm was 26% (32% among films), against 53% for one constant. By a split made afterwards, the 71 that are based on transition metals give 21% against 28%, with 83% of clearly different pairs in the right order, where our bar is 85%. All ten that measure over 300 µΩ cm came out at 0.4 to 0.7 of that. Only one of the 93 held nitrogen, and none was a boride or phosphide of an early transition metal.", "numerical_tests": "In tests on other cells, a 4×4×4 mesh moved seven resistivities by −2 to +7%. In PBEsol, 200 atoms moved three glasses' by about 1%, and raised a better conductor's by 19%. Our own sum on VASP's matrix elements agreed within 3% in three cells, in r²SCAN and PBEsol.", "cautions": ["Some of these results are doubtful; see the notes after them."], "at_300_k_microohm_cm": 119.0, "its_standard_error_over_the_cells": 4.0, "by_cell_microohm_cm": {"1": 119.0, "2": 136.0, "3": 117.0, "4": 122.0, "5": 108.0, "6": 116.0}, "at_other_broadenings_microohm_cm": {"0.05 eV": 122.0, "0.2 eV": 117.0, "0.4 eV": 115.0}, "notes_on_the_results": {"cautions": ["In cells 4 and 6, Bragg reflections are stronger than in most of our glasses, and such partial order can lower the resistivity.", "In cells 2 and 5, the program found no broadening at which the conductivity is level at 300 K.", "Among the checked alloys that were calculated at 100 to 200 µΩ cm, one constant did as well as this method (22%), so a small difference from another such alloy may not be real."]}}, "thermal_conductivity": {"method": "The electrons' part is from the same Kubo–Greenwood sums, in r²SCAN without spin, by our plane-wave PAW DFT code. The vibrations' part is by the harmonic theory of Allen and Feldman, in r²SCAN without spin, by our plane-wave PAW DFT code. That relaxed the atoms of cells 1 and 2 again, and found the force constants by perturbation theory, at 500 eV and Γ with the levels smeared by 0.2 eV. They were interpolated to 4×4×4 wavevectors, and the theory's delta function was given a standard deviation of 0.5 to 0.52 meV. The structure is frozen at every temperature. Anharmonicity and the long free paths of sound waves are left out.", "known_error": "It failed our check on 17 totals from laboratories, with a root-mean-square error of the logarithm of 44%, against 42% for a guess from one resistivity for all. Without one paper's three Fe–Sn films, whose values are indirect, those are 27 and 39%. By a split made afterwards, the seven non-magnetic ones, all bulk glasses of Zr or Pd, give 9 and 15%, but are too few to judge by. The electrons' part has the resistivity's error. In five non-magnetic glasses the vibrations' part was 0.4 to 0.8 of what the measured total leaves after the Wiedemann–Franz law. Only room temperature was compared.", "cautions": ["Some of these results are doubtful; see the notes after them."], "total_at_300_k_w_per_m_k": 6.81, "electrons_part_at_300_k_w_per_m_k": 6.18, "their_lorenz_number_v2_per_k2": 2.46e-08, "vibrations_part_at_300_k_w_per_m_k": 0.62, "total_by_temperature_w_per_m_k": {"100 K": 2.54, "150 K": 3.65, "200 K": 4.72, "250 K": 5.76, "300 K": 6.81, "400 K": 8.89, "500 K": 11.0, "600 K": 13.1}, "notes_on_the_results": {"cautions": ["In cell 2, some interpolated modes away from Γ are imaginary, and are left out."]}}, "thermopower": {"method": "The same Kubo–Greenwood sums, in r²SCAN without spin, by our plane-wave PAW DFT code.", "known_error": "It isn't converged in the mesh or the broadening, and halving or doubling that flipped its sign in about a third of 270 alloys. In three papers' nine glasses, eight of them based on Ca or Ga, its sign was right, and its root-mean-square error was 4 µV/K, against 6 for guessing zero. It didn't follow their changes with composition.", "at_300_k_microvolt_per_k": 2.0, "its_standard_error_over_the_cells": 1.0, "at_other_broadenings_microvolt_per_k": {"0.05 eV": 2.9, "0.2 eV": 1.5}}, "density_of_states": {"method": "Our sums over the same levels, in r²SCAN without spin, by our plane-wave PAW DFT code, each broadened by exp(−x²/s²) with s = 0.15 eV, and counting both spins.", "known_error": "It wasn't checked against measurements. A measured Sommerfeld coefficient is larger than the bare one, by the electrons' coupling to vibrations and spins.", "at_the_fermi_level_per_ev_and_atom": 0.84, "bare_sommerfeld_coefficient_mj_per_k2_and_mole_of_atoms": 2.0, "by_depth_below_the_fermi_level_per_ev_and_atom": {"0.5 eV": 1.0, "1 eV": 1.13, "1.5 eV": 1.26, "2 eV": 1.4, "2.5 eV": 1.52, "3 eV": 1.43, "3.5 eV": 1.03, "4 eV": 1.02, "4.5 eV": 1.03, "5 eV": 0.55, "5.5 eV": 0.19, "6 eV": 0.14, "6.5 eV": 0.1, "7 eV": 0.07, "7.5 eV": 0.06, "8 eV": 0.01}}, "thermodynamics": {"method": "Our harmonic sums over the modes of cells 1 and 2, in r²SCAN without spin, by our plane-wave PAW DFT code, at constant volume and with no part for electrons or spins.", "known_error": "They weren't checked against measurements. They leave out anharmonicity, expansion, the glass transition and the configurational entropy.", "heat_capacity_j_per_g_k": {"100 K": 0.143, "150 K": 0.176, "200 K": 0.191, "250 K": 0.199, "300 K": 0.204, "400 K": 0.208, "500 K": 0.211, "600 K": 0.212}, "vibrational_entropy_at_300_k_j_per_k_and_mole_of_atoms": 35.4, "zero_point_energy_mev_per_atom": 28.9}, "run_times": ["r²SCAN ground state and Kubo–Greenwood sums in our DFT code, 6 runs (98 to 102 atoms): 305 to 378 s each on 16 vCPUs (AMD EPYC).", "r²SCAN relaxation, perturbation theory and Allen–Feldman sums in our DFT code, 2 runs (98 to 102 atoms): 743 to 887 s each on 16 vCPUs (AMD EPYC)."]}